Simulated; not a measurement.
{"formula": "Ag3PdSc3O8", "space_group": "C2/m", "property": "spin–orbit splittings at the band edges", "method": {"name": "r²SCAN with spin–orbit coupling", "program": "dft", "known_error": "In our tests on 11 semiconductors with no atom heavier than tellurium, r²SCAN's split-off energies were typically 5% under the measured ones (in Carrier and Wei, arXiv:cond-mat/0403409), while its gaps are usually too narrow, and its spin splittings have had only one test against measurement (Sakano et al., arXiv:1205.3005)."}, "notes": ["The bands, and so the gap, were made self-consistent with spin–orbit coupling, with no atom moved.", "The crystal has an inversion, which with time reversal keeps every level twofold, so no band's spins are split.", "Coordinates of k are in the reciprocal axes of the conventional cell.", "The remaining notes are on the crystal's structure and ground state.", "r²SCAN puts Cu's and Ag's filled d levels too high, so such a compound's gap is typically 0.8 to 1.5 eV too narrow, and can close."], "values": {"r²SCAN_gap_without_the_coupling_eV": 1.25, "r²SCAN_gap_with_the_coupling_eV": 1.23, "valence_top_at": "zone-boundary point k = (0, 0, 0.5)", "conduction_bottom_at": "zone-boundary point k = (0.5, 0.5, 0)", "valence_spin_splitting_meV": 0, "valence_spin_splitting_coefficient_α_eV_Å": 0, "conduction_spin_splitting_meV": 0, "conduction_spin_splitting_coefficient_α_eV_Å": 0}, "structure": {"cell": {"a": 10.95, "b": 6.285, "c": 7.523, "beta": 124.53}, "sites": [["Ag", "2a", 0, 0, 0], ["Ag", "4e", 0.25, 0.25, 0], ["Pd", "2d", 0, 0.5, 0.5], ["Sc", "2c", 0, 0, 0.5], ["Sc", "4f", 0.25, 0.25, 0.5], ["O", "4i", 0.0998, 0, 0.3344], ["O", "4i", 0.4004, 0, 0.6601], ["O", "8j", 0.1451, 0.2582, 0.6685]], "relaxed_in": "r²SCAN", "starting_structure": "a calculated one from the Alexandria database"}, "ground_state": {"method": "r²SCAN", "program": "dft", "energy_above_hull_meV_per_atom": 70, "magnetic_order": "none"}, "notes_on_the_results": {"notes": ["Without the coupling, neither edge is a threefold level that lies clear of the other bands, so no split-off energy is given."]}, "run_times": {"this_property": ["r²SCAN+SOC single point with band energies (15 atoms, 45 k-points, with a search for the band edges over many further k-points): 22 s on 16 vCPUs (AMD EPYC)."]}}